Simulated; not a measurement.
{"formula": "Y2Ti2O7", "space_group": "Cmc2_1", "property": "Seebeck coefficient against doping and temperature", "of": {"carriers": "holes"}, "method": {"name": "Boltzmann equation at a constant relaxation time, on r²SCAN's bands with spin–orbit coupling", "program": "The DFT code and BoltzTraP2 26.3.1", "known_error": "In our only tests with gaps over 1 eV in r²SCAN, on three oxides and TiCoSb, whose gaps reach 2.2 eV, it fell short of all 14 measured coefficients, typically by a third. Our checks add no k-points between the lines that a note describes, so a value can occasionally be off by several times what they show, above all where many bands cross near an edge, as in a supercell."}, "notes": ["Each mass is that of one parabolic band with as many holes and the same conductivity or Seebeck coefficient.", "The values without an axis are for grains of all orientations side by side.", "While one sign of carrier conducts, the coefficient depends on how the relaxation time changes with energy, and not on its length. The second set of values has scattering in proportion to the density of states, which in doped crystals missed measurements by more, nearly always falling short, and sometimes had the wrong sign.", "Doping only moves the Fermi level in the static crystal's bands, which is crude at 10²¹ per cm³. Phonon drag and polarons are left out, and whether the crystal can be so doped or so heated isn't calculated.", "The remaining notes are on the crystal's structure and ground state.", "In a wide-gap oxide of Ti, V, Nb, Ta, Mo or W, the gap in r²SCAN is typically 0 to 15% below the measured edge of absorption, by our tests."], "caution": "Some of these results are doubtful; see the notes after them.", "structure": {"cell": {"a": 3.704, "b": 25.003, "c": 5.611}, "sites": [["Y", "4a", 0, 0.0472, 0], ["Y", "4a", 0, 0.206, 0.4433], ["Ti", "4a", 0, 0.3377, 0.5011], ["Ti", "4a", 0, 0.4338, 0.0271], ["O", "4a", 0, 0.046, 0.5845], ["O", "4a", 0, 0.1476, 0.0683], ["O", "4a", 0, 0.2771, 0.707], ["O", "4a", 0, 0.2982, 0.235], ["O", "4a", 0, 0.3711, 0.8945], ["O", "4a", 0, 0.4113, 0.3652], ["O", "4a", 0, 0.4789, 0.7551]], "relaxed_in": "r²SCAN", "starting_structure": "a guess, made by putting other elements into another crystal's structure, and relaxing or resizing it with learned potentials"}, "values": {"net_doping_per_cm3": [1e+18, 1e+19, 1e+20, 1e+21], "seebeck_coefficient_microvolt_per_K": {"300 K": [774, 576, 379, 190], "600 K": [833, 635, 436, 238], "900 K": [866, 668, 470, 271]}, "seebeck_coefficient_with_scattering_by_density_of_states_microvolt_per_K": {"300 K": [714, 516, 319, 136], "600 K": [809, 611, 413, 219], "900 K": [858, 659, 461, 265]}, "seebeck_coefficient_by_axis_microvolt_per_K": {"a": {"300 K": [748, 549, 352, 160], "600 K": [813, 614, 416, 218], "900 K": [856, 658, 460, 262]}, "b": {"300 K": [817, 619, 421, 230], "600 K": [855, 657, 458, 258], "900 K": [878, 680, 481, 281]}, "c": {"300 K": [770, 571, 374, 182], "600 K": [827, 629, 430, 232], "900 K": [860, 662, 463, 265]}}, "conductivity_over_relaxation_time_1e18_per_ohm_m_s": {"300 K": [0.0043, 0.043, 0.43, 3.8], "600 K": [0.0026, 0.026, 0.26, 2.4], "900 K": [0.0019, 0.019, 0.19, 1.8]}, "conductivity_over_relaxation_time_by_axis_1e18_per_ohm_m_s": {"a": {"300 K": [0.0056, 0.056, 0.55, 4.5], "600 K": [0.0028, 0.027, 0.27, 2.5], "900 K": [0.0019, 0.019, 0.19, 1.8]}, "b": {"300 K": [0.0039, 0.039, 0.39, 3.9], "600 K": [0.0031, 0.031, 0.31, 3.0], "900 K": [0.0025, 0.025, 0.24, 2.4]}, "c": {"300 K": [0.0034, 0.034, 0.33, 2.9], "600 K": [0.0019, 0.019, 0.19, 1.8], "900 K": [0.0014, 0.014, 0.14, 1.3]}}, "fermi_level_below_the_valence_band_top_eV": {"300 K": [-0.18, -0.12, -0.06, 0.01], "600 K": [-0.41, -0.29, -0.17, -0.05], "900 K": [-0.66, -0.48, -0.3, -0.12]}, "conductivity_mass_in_electron_masses": {"300 K": [6.5, 6.5, 6.6, 7.5], "600 K": [11, 11, 11, 12], "900 K": [15, 15, 15, 15]}, "seebeck_mass_in_electron_masses": {"300 K": [8.8, 8.8, 8.8, 8.8], "600 K": [6.9, 6.9, 6.9, 6.6], "900 K": [6.0, 6.0, 6.0, 5.8]}, "highest_power_factor_over_relaxation_time_1e10_W_per_m_K2_s": {"300 K": 14, "600 K": 14, "900 K": 13}, "doping_at_that_power_factor_per_cm3": {"300 K": 1e+21, "600 K": 1e+21, "900 K": 1e+21}, "seebeck_coefficient_at_that_power_factor_microvolt_per_K": {"300 K": 190, "600 K": 238, "900 K": 271}, "gap_of_these_bands_eV": 3.73}, "ground_state": {"method": "r²SCAN", "program": "dft", "energy_above_hull_meV_per_atom": 61, "magnetic_order": "none"}, "notes_on_the_results": {"notes": ["The holes are so heavy that they may hop rather than move in bands, which the calculation assumes.", "The bands have a gap of 3.73 eV, against a gap of 3.74 eV without spin–orbit coupling.", "The sums count the calculated bands' states within 1.2 eV of the band edges, with BoltzTraP2's limit on the Fermi function's argument (fd._FD_XMAX) set to 60. For the second set, our script finds the mean squared velocity at each energy in bins of 0.005 meV, on up to eight randomly shifted k-meshes.", "BoltzTraP2 interpolated the bands from 404 k-points that symmetry leaves distinct, and misses further points near the edges by about 1 meV. The crystal's lattice planes lie up to 12.5 Å apart, so each k-point near a band edge was put on a line of 16 across the zone, at right angles to those planes. As a check, the sums were repeated with lines of half as many, and with a Fourier series that is smoother from one line to the next, each time with other random shifts. That changes the given tables of Seebeck coefficients and conductivities by 4% or less, with a coefficient's size taken as at least 86 μV/K and at most 500.", "The highest power factor is sought among the dopings of 10¹⁷ to 10²¹ per cm³ that give the coefficient the carriers' own sign, and leave the Fermi level within 0.5 eV of the gap. At 300, 600 and 900 K it is still rising at one of those limits.", "The remaining notes are on the crystal's structure and ground state.", "The crystal lies 61 meV per atom above another structure of this formula, one built by analogy with a form of Nd₂Ti₂O₇, in space group P2_1.", "Another structure of this formula, a measured one (COD 4030878) in space group Fd-3m, lies 52 meV per atom below the crystal."]}, "run_times": {"this_property": ["r²SCAN+SOC single point with band energies, 2 runs (22 atoms, 48 k-points): 51 s (bands at 43 k-points) and 1.9 min (bands at 86 k-points) on 16 vCPUs (Intel Xeon).", "r²SCAN+SOC single point with band energies, 2 runs (22 atoms, 48 k-points): 3.6 min (bands at 160 k-points) and 4.6 min (bands at 161 k-points) on 16 vCPUs (Intel Xeon).", "BoltzTraP2, band interpolation and Boltzmann transport, 3 runs (22 atoms, 48 bands): from 50 s (226 irreducible k-points) to 69 s (404 irreducible k-points) on 4 vCPUs (AMD EPYC), summing to 3.1 min.", "Together these used 3.1 vCPU-hours."]}}